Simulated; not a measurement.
{"formula": "NbVSe4", "space_group": "P2/m", "property": "relaxed structure and formation energy", "method": {"name": "r²SCAN+rVV10", "program": "dft", "known_error": "On layered crystals in our tests, it missed measured formation enthalpies by 0.08 eV per atom and volumes by 1.9% on average. Its competing phases and elements may have used any of our builds. Put on one zero, their energies agreed within 0.13 meV per atom in nine of ten, but about one magnetic run in fifty ended in another state."}, "notes": ["A learned potential took the relaxation's first steps, and DFT finished it. No distortion of lower symmetry was looked for, except any that an order of spins or orbitals brings, so the crystal may be unstable against one.", "The hull is built from a list of measured and predicted phases of these elements, in the same method. Most of those were relaxed by a learned potential and then loosely by DFT, which in a few left the potential's cell as it was.", "In our tests the cohesive energies of 22 transition metals missed by 0.4 eV per atom on average, and a compound carries its elements' errors in proportion.", "The states at the Fermi level are averaged over about 0.1 eV.", "A label such as Se1 counts that element's sites, in the structure's order.", "The formation energy is relative to bcc Nb, bcc V and trigonal Se.", "Our list of phases has no other structure of this formula, so none was compared.", "Without a U, r²SCAN+rVV10 can turn an insulating sulfide or selenide with moments into a metal, as r²SCAN did GaV₄S₈ in our tests, though most such metals had no gap in HSE06 either.", "r²SCAN+rVV10 can give a metal moments that are too large, or that the real one lacks, and can choose the wrong order."], "caution": "Some of these results are doubtful; see the notes after them.", "structure": {"cell": {"a": 6.01, "b": 3.447, "c": 6.685, "beta": 107.27}, "sites": [["Nb", "1a", 0, 0, 0], ["V", "1e", 0.5, 0.5, 0], ["Se", "2m", 0.2588, 0, 0.7534], ["Se", "2n", 0.2564, 0.5, 0.2533]], "relaxed_in": "r²SCAN+rVV10", "before_relaxation": {"source": "a calculated one from the Alexandria database", "space_group": "P2/m", "cell": {"a": 5.963, "b": 3.439, "c": 7.278, "beta": 105.91}, "sites": [["Nb", "1a", 0, 0, 0], ["V", "1e", 0.5, 0.5, 0], ["Se", "2m", 0.2668, 0, 0.772], ["Se", "2n", 0.2553, 0.5, 0.2361]]}}, "values": {"formation_energy_eV_per_atom": -0.909, "energy_above_hull_meV_per_atom": 34, "cohesive_energy_eV_per_atom": 4.66, "band_gap_eV": 0.0, "states_at_fermi_level_per_eV_per_atom": 0.25, "unenhanced_sommerfeld_coefficient_mJ_per_K2_per_mol_of_atoms": 0.6, "density_g_per_cm3": 5.77, "volume_Å3_per_atom": 22.04, "magnetic_order": "antiferromagnetic", "kind_of_order_is_decided_in_this_method": true, "net_moment_μB_per_formula_unit": 0.0, "dimensions_of_bonding": 2, "is_polar": false, "nearest_neighbours_Å": {"V–Se": 2.52, "Nb–Se": 2.58}, "neighbours": {"Nb": "6 Se at 2.58 Å, 2 Nb at 3.45 Å and 4 V at 3.46 Å [NbSe₆ octahedron, angles 84 to 96°]", "V": "6 Se (4 at 2.52 and 2 at 2.55 Å), 2 V at 3.45 Å and 4 Nb at 3.46 Å [VSe₆ octahedron, angles 84 to 96°]", "Se1": "2 V at 2.52 Å and 1 Nb at 2.58 Å", "Se2": "1 V at 2.55 Å and 2 Nb at 2.58 Å"}, "lowest_mixture_of_other_formulas": [{"formula": "V5Se8", "space_group": "C2/m", "share_of_atoms": 0.433, "formation_energy_eV_per_atom": -0.987, "structure_is_from": "the Materials Project"}, {"formula": "NbSe2", "space_group": "P6_3/mmc", "share_of_atoms": 0.3, "formation_energy_eV_per_atom": -1.009, "structure_is_from": "the Materials Project"}, {"formula": "NbSe3", "space_group": "P2_1/m", "share_of_atoms": 0.267, "formation_energy_eV_per_atom": -0.801, "structure_is_from": "the Materials Project"}], "energy_above_that_mixture_meV_per_atom": 34}, "notes_on_the_results": {"notes": ["Through its 6 Se, Nb shares edges with 2 Nb and 4 V. Through its 6 Se, V shares edges with 4 Nb and 2 V.", "The strongest bonds, judged by their lengths, form layers, and the shortest contact between those is Se–Se at 3.70 Å.", "In its magnetic order, a distortion shifts atoms by up to 0.01 Å, which is averaged out in the structure that is given.", "It has no gap, as the valence and conduction bands overlap, by at least 0.25 eV."]}, "run_times": {"relaxation_and_ground_state": ["The learned potential PET-OMat, first guess at the structure, which DFT may not use (6 atoms): 12 s on 4 vCPUs (AMD EPYC).", "r²SCAN+rVV10 single point, 2 runs (6 atoms): 11 s (72 k-points, spin-polarised) and 12 s (336 k-points, light settings) on 4 vCPUs (AMD EPYC).", "r²SCAN+rVV10 single point, 23 runs (spin-polarised, light settings): from 7 s (6 atoms, 336 k-points) to 29 s (24 atoms, 84 k-points) on 16 vCPUs, summing to 5.2 min.", "r²SCAN+rVV10 relaxation, 10 runs (spin-polarised): from 16 s (6 atoms, 300 k-points, 6 steps) to 2.5 min (24 atoms, 192 k-points, 6 steps) on 16 vCPUs, summing to 11 min.", "r²SCAN+rVV10 single point with band energies, 3 runs (24 atoms, 192 k-points, spin-polarised): from 80 s (bands at 25 k-points) to 2.5 min (bands at 148 k-points) on 16 vCPUs (AMD EPYC), summing to 5.8 min.", "Together these used 6.0 vCPU-hours."]}}